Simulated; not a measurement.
{"step": "a step that breaks O108–H264, O110–Al210 and O112–Al143 and forms In101–O108 and O110–H264, which the search gave in place of Al–O + HF → Al–F + H–O", "site": "one of the stack's own Al–O bonds", "place": "1.3 Å into the amorphous Al₂O₃ from interface 1, the upper cation-terminated (001) face of In₀.₅Ga₀.₅As under Al₂O₃", "stack": "Al₂O₃ on cation-terminated In₀.₅Ga₀.₅As(001)", "model": "The clean cell has 262 atoms and is 11.8 × 11.7 Å in the plane. It repeats 19 Å of In₀.₅Ga₀.₅As and 13 Å of amorphous Al₂O₃, with no vacuum. The cell is a periodic stack of 19 Å of In₀.₅Ga₀.₅As(001), at its own r²SCAN lattice in the plane, and 13 Å of amorphous Al₂O₃, of about 3.2 g/cm³. The alloy is ordered, with In and Ga in alternate planes that are normal to the interface. The channel's two faces have 19 In–O, 14 Ga–O and 2 Ga–H bonds. The film has just enough oxygen to close every shell. The learned potentials NEP89 and PET-MAD melted the film and cooled it over about 140 ps, with restraints that kept the faces' chosen bonds, the layers and a small dipole, and kept it from crystallising. It was chosen from several such quenches for a clean gap and a weak field in the channel, in r²SCAN. r²SCAN made and undid 12 defects in it, to let it settle, and relaxed its atoms and its period. A real interface has many local structures, and this is only one model. The disorder of so small a cell leaves a built-in field of about 0.5 V/nm in the film, in HSE06, which shifts its levels with depth.", "method": "Plane-wave PAW DFT in our DFT code, with waves that fade out about a cutoff of 510 eV and end at 561, the one k-point (¼, ¼, ¼) and 0.01 eV of Gaussian smearing. A model of springs sketched routes for this step, with its possible partners and the sides from which they meet. PET-MAD and another learned potential followed those, and proposed 4 routes. The meta-GGA r²SCAN took a single point at each one's top, and relaxed the ends of each, with all atoms free in a fixed lattice. It ran a climbing-image nudged elastic band of five inner images on 2 of them, and the one with about the lowest top is given, with a preference for the named bonds and for low ends. The screened hybrid HSE06 then relaxed that route's ends and band again. The values in the double range-separated hybrid HISS are single points on HSE06's structures. The values in r²SCAN+rVV10 and the GGA RPBE are single points on r²SCAN's structures. The periodic images of each stage's fitted dipole are removed by this study's own model of layered dielectrics. Every functional's start, top and end were solved with a search for lower electronic states. This is one step at one site of one model, and another mechanism can be lower. The energies have no vibrations, tunnelling or temperature.", "known_errors": "Against 10 measured activation energies of H₂'s reaction with dangling bonds and of the H's loss, with zero-point terms, HSE06 was 0.35 eV off on average (16% of their size). That missed our marks, but beat predicting no change between like cases. The others' mean misses were: HISS 0.36 eV (17%), r²SCAN 0.39 eV (18%). At the Si and Ge of a channel, its barriers counted from H₂ in the gas were on average 0.33 eV too low (21%), and its energies to free an H atom 0.48 eV too high (18%). Some of the measured barriers count from H₂ dissolved in the oxide, which could move that first error by 0.1 eV (6%) either way. Those are all in Si, SiGe, SiC or SiO₂, and no other material's, passivant's or step's energy was checked. In 162 cases drawn at random, a wider search from another seed found a top over 0.1 eV lower in r²SCAN for 11, by up to 1.05 eV (65% of its barrier). In 124 cases, VASP's r²SCAN barrier on the same structures differed by 0.01 eV on average (0.9%).", "notes": ["The path was begun for the named step, so a more direct one between these ends can be much lower.", "In HSE06 and r²SCAN the step between the relaxed ends differs from its name, as O108–H264 also breaks and F263–H264 is parted at both ends.", "In HSE06 and r²SCAN no part of the molecule ends on the bond's own Al210.", "In HSE06, HISS, r²SCAN, r²SCAN+rVV10 and RPBE the start has spin or a change of bonds elsewhere in the stack. Its energy then depends on this thin cell, so no barrier or reaction energy uses it.", "In HSE06, HISS, r²SCAN, r²SCAN+rVV10 and RPBE the top has spin or a change of bonds elsewhere in the stack. Its energy then depends on this thin cell, so no barrier or reaction energy uses it.", "In HSE06, HISS, r²SCAN, r²SCAN+rVV10 and RPBE the end has spin or a change of bonds elsewhere in the stack. Its energy then depends on this thin cell, so no barrier or reaction energy uses it."], "conventions": "The reaction energy is the end's less the start's. Each is this route's own local minimum, with the reactants or the products side by side, and their lowest form can lie well under it. Atoms keep their numbers in the clean stack, but for added ones and the site's own H, which follow those, and z runs across the layers. Each near atom is given in one periodic image, so a bond may cross the cell's edge. An IAO charge is an atom's charge in our DFT code's intrinsic atomic orbitals.", "bonds_in_HSE06": {"broken": ["O108–H264", "O110–Al210", "O112–Al143"], "formed": ["In101–O108", "O110–H264"]}, "paths": {"HSE06": {"distance_along_it_angstrom": [0.0, 1.82, 3.85, 5.17, 5.5, 7.02, 8.94], "uncorrected_energy_eV": [0.0, 1.0, 0.78, 0.67, 0.66, 0.79, 0.13], "lengths_angstrom": {"In101–O108": [2.73, 2.18, 2.14, 2.16, 2.17, 2.13, 2.16], "O108–H264": [0.98, 2.49, 3.41, 3.61, 3.59, 3.52, 3.2], "O110–Al210": [1.98, 2.04, 2.3, 2.65, 2.59, 2.74, 2.8], "O110–H264": [2.91, 1.82, 1.02, 1.0, 1.0, 1.0, 0.96], "O112–Al143": [2.15, 2.08, 1.93, 2.35, 2.05, 2.79, 2.82], "Al210–F263": [3.18, 3.34, 3.46, 3.64, 3.64, 3.4, 3.25], "F263–H264": [1.85, 0.95, 1.38, 1.5, 1.5, 1.5, 2.44]}}, "r²SCAN": {"distance_along_it_angstrom": [0.0, 0.99, 2.18, 4.2, 5.46, 7.3, 8.91], "uncorrected_energy_eV": [0.0, 0.55, 1.01, 0.78, 0.66, 0.81, 0.16], "lengths_angstrom": {"In101–O108": [2.63, 2.33, 2.19, 2.14, 2.17, 2.14, 2.16], "O108–H264": [0.98, 1.26, 2.51, 3.45, 3.62, 3.46, 3.18], "O110–Al210": [1.99, 2.0, 2.05, 2.36, 2.61, 2.74, 2.79], "O110–H264": [2.89, 2.88, 1.8, 1.02, 1.0, 0.98, 0.97], "O112–Al143": [2.13, 2.07, 2.02, 1.87, 1.95, 2.72, 2.73], "Al210–F263": [3.19, 3.24, 3.34, 3.42, 3.63, 3.33, 3.26], "F263–H264": [1.83, 1.14, 0.96, 1.42, 1.5, 1.64, 2.43]}}}, "hydrogen's_vibrations_in_r²SCAN": {"moving_atoms_with_all_others_held": ["H264"], "harmonic_modes_per_cm": {"start": [897, 1077, 3337], "top": [470, 834, 3252], "end": [463, 968, 3585]}, "note": "The top's unstable mode needs atoms that are held here, so it isn't among these, and the top's zero-point term keeps a mode too many.", "zero_point_energy_to_add_eV": {"barrier": {"H": -0.047, "D": -0.033}, "reverse_barrier": {"H": -0.028, "D": -0.02}, "reaction_energy": {"H": -0.018, "D": -0.013}}}, "electrons_in_HSE06": {"gap of In₀.₅Ga₀.₅As, eV": 0.52, "start": {"iao_charges": {"F263": -0.53, "H264": 0.4, "O110": -0.84, "Al210": 1.27}}, "top": {"iao_charges": {"F263": -0.4, "H264": 0.46, "O110": -0.84, "Al210": 1.26}}, "end": {"iao_charges": {"F263": -0.53, "H264": 0.39, "O110": -0.73, "Al210": 1.29}}}, "ends_in_HSE06": {"start": [{"atom": "F263", "bonds_angstrom": {"Al130": 1.907, "Al248": 1.976}, "bond_angles_degrees": [97.0]}, {"atom": "H264", "bonds_angstrom": {"O108": 0.978}}, {"atom": "O110", "bonds_angstrom": {"Al248": 1.775, "Ga98": 1.856, "Al210": 1.981}, "bond_angles_degrees": [94.3, 115.7, 138.1]}, {"atom": "Al210", "bonds_angstrom": {"O113": 1.853, "O217": 1.898, "O134": 1.938, "O167": 1.945, "O110": 1.981, "O176": 2.006}}], "end": [{"atom": "F263", "bonds_angstrom": {"Al130": 1.899, "Al248": 1.903}, "bond_angles_degrees": [101.4]}, {"atom": "H264", "bonds_angstrom": {"O110": 0.964}}, {"atom": "O110", "bonds_angstrom": {"H264": 0.964, "Al248": 1.819, "Ga98": 2.033}, "bond_angles_degrees": [101.7, 111.0, 147.2]}, {"atom": "Al210", "bonds_angstrom": {"O113": 1.788, "O217": 1.813, "O167": 1.885, "O134": 1.908, "O176": 1.932}}]}, "near_atoms_in_HSE06_angstrom": {"start": {"H264": [0.91, -0.87, 0.09], "F263": [0.48, 0.79, 0.79], "O110": [-1.89, -0.09, -0.11], "O167": [0.02, -1.37, 1.82], "Al248": [-1.4, 1.4, 0.72], "O108": [1.6, -1.52, -0.13], "Al210": [-1.89, -1.19, 1.53], "O176": [-1.46, 0.61, 2.32], "Al130": [0.51, 0.33, 2.64], "O115": [-0.47, 2.97, 0.71], "Ga102": [2.8, -0.24, -1.16], "Al241": [1.83, -1.93, 1.77], "In101": [-0.42, -3.2, -0.88], "O113": [-2.04, -2.72, 0.51], "O182": [2.38, -0.3, 2.41], "Ga98": [-3.1, -0.6, -1.43], "As90": [-1.74, -1.96, -2.83], "O229": [0.73, 2.1, 3.2], "O137": [-2.89, 2.45, 0.49], "O134": [-3.62, -0.47, 2.05], "Al138": [-0.23, -2.3, 3.5], "O217": [-1.93, -2.23, 3.12], "Al252": [-3.12, 0.7, 3.39], "O107": [-4.62, -1.21, -0.48], "Al180": [-2.34, -4.39, 1.08], "O112": [-3.56, -5.16, 0.05], "Al143": [-5.1, 5.21, 0.66]}, "top, those over 0.1 Å from the start": {"H264": [0.0, 0.0, 0.0], "F263": [0.7, 0.59, 0.26], "O110": [-1.81, 0.01, -0.13], "O167": [0.02, -1.22, 1.87], "Al248": [-1.69, 1.53, 0.75], "O108": [1.59, -1.91, -0.14], "Al130": [0.51, 0.32, 2.8], "O115": [-0.43, 2.78, 0.69], "Ga102": [2.64, -0.57, -1.07], "Al241": [1.79, -1.91, 1.69], "In101": [-0.14, -3.07, -0.79], "O113": [-1.94, -2.65, 0.54], "As90": [-1.66, -1.97, -2.76], "O137": [-3.05, 2.59, 0.51], "O217": [-1.93, -2.13, 3.15], "Al143": [-5.05, 5.36, 0.63]}, "end, those over 0.1 Å from the start": {"H264": [-0.97, -0.12, -0.94], "O110": [-1.76, 0.27, -0.56], "O167": [-0.01, -1.36, 1.93], "O108": [1.58, -1.86, -0.1], "Al210": [-1.88, -1.26, 1.79], "Ga102": [2.57, -0.49, -1.0], "In101": [-0.13, -3.01, -0.73], "O113": [-1.97, -2.56, 0.56], "Ga98": [-3.23, -0.61, -1.66], "As90": [-1.68, -2.02, -2.77], "O217": [-1.92, -2.3, 3.27], "Al180": [-2.18, -4.27, 1.07], "O112": [-3.15, -5.11, -0.06], "Al143": [-5.31, 4.98, 0.67]}}, "other_routes_in_r²SCAN": ["Its top lies 0.00 eV over the given one's, and in it O108–H264 also breaks and F263–H264 doesn't change as named."], "run_times": ["r²SCAN relaxation in our DFT code (262 atoms): 176 s on 16 vCPUs (AMD EPYC).", "r²SCAN single point with a search for lower states in our DFT code, 4 runs (262 to 264 atoms): 114 to 278 s each on 32 vCPUs (AMD EPYC, AMD EPYC 9755).", "sketches of the reaction's routes from a model of springs: 5 s on 2 vCPUs (AMD EPYC).", "searches for saddles and their ends with a learned potential, and not DFT (264 atoms): 111 s on one shared H100.", "r²SCAN single point in our DFT code, 4 runs (264 atoms): 62 to 168 s each on 16 vCPUs (AMD EPYC 9755, AMD EPYC 9R45, Intel Xeon, Intel Xeon 6975P-C).", "r²SCAN relaxation of a reaction's end in our DFT code, 8 runs (264 atoms): 214 to 502 s each on 16 vCPUs (AMD EPYC, Intel Xeon).", "search of the reaction's routes with the learned potential PET-MAD (264 atoms): 762 s on 16 vCPUs (Intel Xeon).", "r²SCAN elastic band in our DFT code, 2 runs (264 atoms): 1,285 to 1,477 s each on 32 vCPUs (AMD EPYC).", "HSE06 relaxation in our DFT code (262 atoms): 330 s on 32 vCPUs (AMD EPYC).", "HSE06 single point with a search for lower states in our DFT code (262 atoms): 55 s on one H200.", "HSE06 relaxation of a reaction's end in our DFT code (264 atoms): 23 s on one H100.", "HSE06 relaxation of a reaction's end in our DFT code (264 atoms): 370 s on 32 vCPUs (AMD EPYC).", "HSE06 elastic band in our DFT code (264 atoms): 189 s on one H100.", "HSE06 single point with a search for lower states in our DFT code, 3 runs (264 atoms): 57 to 68 s each on one H100.", "HISS single point with a search for lower states in our DFT code, 4 runs (262 to 264 atoms): 71 to 74 s each on one H100.", "RPBE single point with a search for lower states in our DFT code, 4 runs (262 to 264 atoms): 92 to 381 s each on 32 vCPUs (AMD EPYC, Intel Xeon).", "r²SCAN+rVV10 single point with a search for lower states in our DFT code, 4 runs (262 to 264 atoms): 99 to 179 s each on 32 vCPUs (AMD EPYC, Intel Xeon).", "r²SCAN displacements of hydrogen in our DFT code, 3 runs (264 atoms): 301 to 392 s each on 16 vCPUs (AMD EPYC)."]}